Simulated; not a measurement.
{"formula": "CuAuAl", "space_group": "Ama2", "property": "optical response and colour of a metal", "method": {"name": "r²SCAN", "program": "dft", "known_error": "In our tests on 21 metals, its reflectance near 633 nm missed the measured one by 4 percentage points in the median, but by 19 to 28 in copper, TiN and AuAl₂, and in an earlier test by 38 in VN."}, "notes": ["The spectrum is that of independent particles, without local fields or spin–orbit coupling. The free electrons' damping isn't calculated, but taken as 0.1 eV. The transitions between bands are smeared by 0.1 eV, and their lifetimes, which would smooth peaks and dips, are left out.", "A reflectance is a flat surface's at normal incidence, and the colour is that of its mirror reflection in daylight. They and ε are means over polarisations. The film is free-standing and has that mean ε, and the sunlight is AM1.5G. The sphere is far smaller than the wavelength, and a value for a range is a mean over photon energy. The dip is the lowest clear local minimum from 390 to 750 nm, and its place is only rough.", "r²SCAN puts the filled d bands of Cu and Au too high, so any transitions from them begin too low, in a true metal by some tenths of an eV.", "The lowest plasmon is taken as the first energy at which ε₁ rises through zero with an ε₂ under 2, or under 5 if that zero is sharp. The strongest peak of energy loss can lie far higher. Over 8 eV ε₁ often grazes zero, so the plasmon can be many eV wide, and another zero could have counted. Its energy hasn't been tested against measurement."], "structure": {"cell": {"a": 4.507, "b": 4.635, "c": 8.249}, "sites": [["Cu", "4b", 0.25, 0.2025, 0], ["Au", "4b", 0.25, 0.2144, 0.3236], ["Al", "4b", 0.25, 0.2072, 0.6523]], "relaxed_in": "r²SCAN", "starting_structure": "a calculated one from the Alexandria database"}, "values": {"unscreened_plasma_energy_of_free_electrons_eV": 7.44, "least_unscreened_plasma_energy_over_polarisations_eV": 6.62, "polarisation_of_plasmon_and_onset": "along a", "lowest_plasmon_eV": 15.24, "interband_onset_eV": null, "reflectance_percent": {"450 nm": 53, "550 nm": 55, "633 nm": 65, "650 nm": 65}, "permittivity_at_633_nm": {"ε1": -9.2, "ε2": 17}, "dip_in_reflectance": {"wavelength_nm": 520, "reflectance_percent": 50}, "interband_ε2": {"0.5 eV": 20, "0.75 eV": 20, "1 eV": 21, "1.25 eV": 22, "1.5 eV": 16, "2 eV": 15, "3 eV": 15, "5 eV": 5.1}, "plasmonic_quality_−ε1/ε2_at_633_nm": 0.55, "colour_CIELAB": {"L*": 80, "a*": 7, "b*": 3, "C*": 8}, "sunlight_absorbed_by_an_opaque_piece_percent": 32, "daylight_through_a_10_nm_film_percent": 31, "width_of_hyperbolic_range_eV": 0.0, "absorption_of_a_small_sphere_in_water_um2_per_um3": {"400 to 700 nm": 17, "700 to 1350 nm": 4.9}, "mean_interband_ε2_from_800_to_2500_nm": 20}, "ground_state": {"method": "r²SCAN", "program": "dft", "energy_above_hull_meV_per_atom": 9, "magnetic_order": "none"}, "notes_on_the_results": {"notes": ["The free electrons' plasma energy is 7.44 eV (8.1 along a, 7.5 along b and 6.6 along c). The plasmon is given for light polarised along a, where the crystal conducts best. With the transitions between bands, the lowest plasmon lies at 15.24 eV, where that polarisation's ε₁ rises through zero and ε₂, with the free electrons' part, is 1.4.", "Up to 8 eV, the mean ε₂ of the transitions between bands has a local peak of 15 at 2.9 eV. For light polarised along a, the ε₂ of the transitions between bands is already over 1 at 0.3 eV, the lowest energy that is looked at, so no onset is given. A clear window, in which it stays under 1 just above the plasmon, is looked for only where the plasmon lies under 5 eV.", "At 633 nm, by axis, ε is −14 + 14i along a, −8.8 + 15i along b and −4.7 + 20i along c. Depending on the polarisation, it reflects 72% along a, 63% along b and 59% along c, a contrast of 13 points.", "The absorption of a small sphere of it in water has no strong, clear peak between 0.5 and 5 eV, but rises to 103 μm² per μm³ by 5 eV. The sphere's plasmon needs ε₁ near −3.5 and a small ε₂.", "From 2.27 eV to 3.07 eV, ε₁ is negative for one polarisation and positive for another, and that is the widest of several such stretches. But to count as hyperbolic it has to be larger in size than ε₂ in both, and no such range is 0.05 eV wide. Within that stretch it comes nearest at 2.41 eV, where ε is −5.2 + 11i along a, −4.7 + 15i along b and 5.3 + 11i along c."]}, "run_times": {"this_property": ["r²SCAN single point with independent-particle optics (6 atoms, 672 k-points, 336-point k-mesh for the optics, 70 bands, k·p interpolation between the k-points): 65 s on 4 vCPUs (AMD EPYC)."]}}